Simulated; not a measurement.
{"material": "amorphous Sr₀.₇Tb₀.₃O₁.₁₅ on 4H-SiC", "family": "amorphous insulators on GaN and silicon carbide", "design": {"channel": "4H-SiC", "host": "Sr", "guest": "Tb", "share": 0.3, "nitrogen": 0}, "what": "one periodic stack of amorphous Sr₀.₇Tb₀.₃O₁.₁₅ and 4H-SiC(0001), with two interfaces", "formula": "Sr28Tb12C120H24O58Si120", "method": "Quenched from the melt with the learned potential PET-MAD, and partly relaxed in r²SCAN (our DFT code) with the channel's inner planes held. The barriers use this stack's line-up, HSE06 edges for the channel, and dielectric-dependent PBE0 edges for the vibrating glass. The channel is two mirrored halves, whose backs are capped with hydrogen and face each other across a gap.", "check_against_measurements": {"summary": "Barriers for holes were compared with 18 photoemission values from three groups, mostly of simple oxides on GaN. A change of insulator within one group's values was 0.63 eV off, against 1.03 eV for predicting no change, but among the metal oxides alone it was hardly better than predicting no change. Barriers for electrons failed the same check (1.6 eV off, no better than no change), and oxynitrides, the interface's own dipole and the other properties are unchecked.", "properties": {"barrier for holes": {"bar": "missed, with an error in a change of 0.63 eV, where 0.5 was allowed and predicting no change gives 1.03", "least_change_taken_as_resolved": "0.65 eV"}}, "failed": {"barrier for electrons": "an error in a change of 1.63 eV, against a bar of 0.50 and 1.60 for predicting no change"}}, "known_limit": "Against 12 measured cases on GaN and SiC, ten of this method's conduction edges were within about 0.8 eV, as often high as low. MgO's was about 3 eV too low, and that of an oxide of Al and Ti 1.5 eV too high. So a change in the barrier for electrons between insulators was no better than predicting none. Where our DFT code holds a lanthanide's 4f shell in the core, it uses pslibrary's PAW files with an added f projector. That projector was set by agreement with VASP, so a repeat in VASP isn't wholly independent.", "caveats": ["The learned potential treated Tb as Y. DFT has Tb with its 4f shell in the core, so the edges leave out any 4f levels.", "By our own rule, a cell is partly crystallised if its cations' strongest Bragg peak is over half a perfect crystal's. Glassy ones have 0.15 to 0.4 of it, and some lie between.", "The hybrid's gaps of these glasses can miss those of real films by about 2 eV either way. Silica's is 9.9 eV against a measured 8.9 (Afanas'ev and Stesmans, 2000), and MgO's barriers on GaN are 2.3 eV for holes and 0.1 for electrons, against a measured 1.2 and 2.8 (Supardan and colleagues, 2019)."], "quench_ps": 13.8, "partly_crystallised": false, "strongest_bragg_peak_of_the_cations": 0.486, "barriers_ev": {"electrons": 0.314, "holes": 1.205}, "r2scan_gap_at_one_k_point_ev": 1.389, "largest_force_left_ev_angstrom": 0.114, "structure_from_learned_potential": {"lattice_angstrom": [[9.228, 5.328, 0.0], [-9.228, 5.328, 0.0], [0.0, 0.0, 48.611]], "sites_fractional": [["Si", 0.0087, 0.5056, 0.5648], ["Si", 0.1666, 0.8358, 0.5655], ["Si", 0.9974, 0.9966, 0.564], ["Si", 0.1632, 0.3319, 0.5555], ["Si", 0.3375, 0.67, 0.5655], ["Si", 0.3296, 0.1771, 0.5657], ["Si", 0.5023, 0.4991, 0.5544], ["Si", 0.6679, 0.8388, 0.565], ["Si", 0.4993, 0.0008, 0.5659], ["Si", 0.6677, 0.3346, 0.565], ["Si", 0.8345, 0.6652, 0.5658], ["Si", 0.8372, 0.17, 0.5657], ["C", 0.1729, 0.6719, 0.5512], ["C", 0.3332, 0.0073, 0.5528], ["C", 0.1634, 0.1655, 0.5499], ["C", 0.3333, 0.5001, 0.5508], ["C", 0.5007, 0.8352, 0.5512], ["C", 0.5003, 0.3317, 0.5499], ["C", 0.668, 0.6692, 0.5512], ["C", 0.834, 0.0023, 0.5511], ["C", 0.6682, 0.1674, 0.5522], ["C", 0.8358, 0.5006, 0.5517], ["C", 0.9984, 0.8312, 0.5511], ["C", 0.9994, 0.3355, 0.5499], ["Si", 0.168, 0.6688, 0.5126], ["Si", 0.3333, 0.0012, 0.5132], ["Si", 0.1656, 0.1649, 0.511], ["Si", 0.333, 0.5009, 0.5105], ["Si", 0.4999, 0.8347, 0.5126], ["Si", 0.5004, 0.3317, 0.511], ["Si", 0.6683, 0.6682, 0.5115], ["Si", 0.8327, 0.0004, 0.5125], ["Si", 0.6669, 0.1662, 0.513], ["Si", 0.8344, 0.5006, 0.5128], ["Si", 0.9996, 0.8321, 0.5125], ["Si", 0.9985, 0.3331, 0.5111], ["C", 0.1667, 0.5, 0.4991], ["C", 0.3333, 0.8333, 0.4991], ["C", 0.1667, 1.0, 0.4991], ["C", 0.3333, 0.3333, 0.4991], ["C", 0.5, 0.6667, 0.4991], ["C", 0.5, 0.1667, 0.4991], ["C", 0.6667, 0.5, 0.4991], ["C", 0.8333, 0.8333, 0.4991], ["C", 0.6667, 1.0, 0.4991], ["C", 0.8333, 0.3333, 0.4991], ["C", 0.0, 0.6667, 0.4991], ["C", 0.0, 0.1667, 0.4991], ["Si", 0.1667, 0.5, 0.4602], ["Si", 0.3333, 0.8333, 0.4602], ["Si", 0.1667, 1.0, 0.4602], ["Si", 0.3333, 0.3333, 0.4602], ["Si", 0.5, 0.6667, 0.4602], ["Si", 0.5, 0.1667, 0.4602], ["Si", 0.6667, 0.5, 0.4602], ["Si", 0.8333, 0.8333, 0.4602], ["Si", 0.6667, 1.0, 0.4602], ["Si", 0.8333, 0.3333, 0.4602], ["Si", 0.0, 0.6667, 0.4602], ["Si", 0.0, 0.1667, 0.4602], ["C", 0.1667, 0.6667, 0.4472], ["C", 0.3333, 0.0, 0.4472], ["C", 0.1667, 0.1667, 0.4472], ["C", 0.3333, 0.5, 0.4472], ["C", 0.5, 0.8333, 0.4472], ["C", 0.5, 0.3333, 0.4472], ["C", 0.6667, 0.6667, 0.4472], ["C", 0.8333, 0.0, 0.4472], ["C", 0.6667, 0.1667, 0.4472], ["C", 0.8333, 0.5, 0.4472], ["C", 0.0, 0.8333, 0.4472], ["C", 0.0, 0.3333, 0.4472], ["Si", 0.1667, 0.6667, 0.4083], ["Si", 0.3333, 0.0, 0.4083], ["Si", 0.1667, 0.1667, 0.4083], ["Si", 0.3333, 0.5, 0.4083], ["Si", 0.5, 0.8333, 0.4083], ["Si", 0.5, 0.3333, 0.4083], ["Si", 0.6667, 0.6667, 0.4083], ["Si", 0.8333, 0.0, 0.4083], ["Si", 0.6667, 0.1667, 0.4083], ["Si", 0.8333, 0.5, 0.4083], ["Si", 0.0, 0.8333, 0.4083], ["Si", 0.0, 0.3333, 0.4083], ["C", 1.0, 0.5, 0.3955], ["C", 0.1667, 0.8333, 0.3955], ["C", 0.0, 0.0, 0.3955], ["C", 0.1667, 0.3333, 0.3955], ["C", 0.3333, 0.6667, 0.3955], ["C", 0.3333, 0.1667, 0.3955], ["C", 0.5, 0.5, 0.3955], ["C", 0.6667, 0.8333, 0.3955], ["C", 0.5, 1.0, 0.3955], ["C", 0.6667, 0.3333, 0.3955], ["C", 0.8333, 0.6667, 0.3955], ["C", 0.8333, 0.1667, 0.3955], ["Si", 1.0, 0.5, 0.3566], ["Si", 0.1667, 0.8333, 0.3566], ["Si", 0.0, 0.0, 0.3566], ["Si", 0.1667, 0.3333, 0.3566], ["Si", 0.3333, 0.6667, 0.3566], ["Si", 0.3333, 0.1667, 0.3566], ["Si", 0.5, 0.5, 0.3566], ["Si", 0.6667, 0.8333, 0.3566], ["Si", 0.5, 1.0, 0.3566], ["Si", 0.6667, 0.3333, 0.3566], ["Si", 0.8333, 0.6667, 0.3566], ["Si", 0.8333, 0.1667, 0.3566], ["C", 0.1667, 0.6667, 0.3436], ["C", 0.3333, 0.0, 0.3436], ["C", 0.1667, 0.1667, 0.3436], ["C", 0.3333, 0.5, 0.3436], ["C", 0.5, 0.8333, 0.3436], ["C", 0.5, 0.3333, 0.3436], ["C", 0.6667, 0.6667, 0.3436], ["C", 0.8333, 0.0, 0.3436], ["C", 0.6667, 0.1667, 0.3436], ["C", 0.8333, 0.5, 0.3436], ["C", 0.0, 0.8333, 0.3436], ["C", 0.0, 0.3333, 0.3436], ["H", 0.1667, 0.6667, 0.3216], ["H", 0.3333, 0.0, 0.3216], ["H", 0.1667, 0.1667, 0.3216], ["H", 0.3333, 0.5, 0.3216], ["H", 0.5, 0.8333, 0.3216], ["H", 0.5, 0.3333, 0.3216], ["H", 0.6667, 0.6667, 0.3216], ["H", 0.8333, 0.0, 0.3216], ["H", 0.6667, 0.1667, 0.3216], ["H", 0.8333, 0.5, 0.3216], ["H", 0.0, 0.8333, 0.3216], ["H", 0.0, 0.3333, 0.3216], ["Si", 0.0003, 0.5124, 0.9985], ["Si", 0.17, 0.8345, 0.008], ["Si", 0.0105, 0.006, 0.9989], ["Si", 0.1651, 0.3337, 0.9992], ["Si", 0.3299, 0.6641, 0.9984], ["Si", 0.3372, 0.1669, 0.0009], ["Si", 0.4924, 0.4955, 0.9976], ["Si", 0.6648, 0.8308, 0.9979], ["Si", 0.4987, 0.9942, 0.0005], ["Si", 0.671, 0.3408, 0.0], ["Si", 0.8337, 0.6715, 0.9986], ["Si", 0.8331, 0.1711, 0.9969], ["C", 0.1686, 0.6674, 0.0141], ["C", 0.337, 0.0017, 0.0144], ["C", 0.1708, 0.1696, 0.0132], ["C", 0.3307, 0.4997, 0.0124], ["C", 0.4995, 0.83, 0.0126], ["C", 0.5011, 0.3347, 0.0129], ["C", 0.664, 0.665, 0.0115], ["C", 0.8365, 0.002, 0.0103], ["C", 0.6658, 0.1672, 0.0118], ["C", 0.8345, 0.5065, 0.013], ["C", 0.0016, 0.8359, 0.0132], ["C", 0.9983, 0.3385, 0.0112], ["Si", 0.167, 0.6656, 0.0527], ["Si", 0.3347, 0.0009, 0.0531], ["Si", 0.1673, 0.1677, 0.0518], ["Si", 0.3333, 0.5001, 0.0512], ["Si", 0.5004, 0.8322, 0.0514], ["Si", 0.5003, 0.3343, 0.0516], ["Si", 0.6655, 0.6658, 0.0508], ["Si", 0.8339, 0.0008, 0.0505], ["Si", 0.6672, 0.1668, 0.0512], ["Si", 0.8332, 0.501, 0.0516], ["Si", 0.9992, 0.8336, 0.0524], ["Si", 0.9992, 0.3341, 0.0507], ["C", 0.1667, 0.5, 0.0646], ["C", 0.3333, 0.8333, 0.0646], ["C", 0.1667, 1.0, 0.0646], ["C", 0.3333, 0.3333, 0.0646], ["C", 0.5, 0.6667, 0.0646], ["C", 0.5, 0.1667, 0.0646], ["C", 0.6667, 0.5, 0.0646], ["C", 0.8333, 0.8333, 0.0646], ["C", 0.6667, 1.0, 0.0646], ["C", 0.8333, 0.3333, 0.0646], ["C", 0.0, 0.6667, 0.0646], ["C", 0.0, 0.1667, 0.0646], ["Si", 0.1667, 0.5, 0.1036], ["Si", 0.3333, 0.8333, 0.1036], ["Si", 0.1667, 1.0, 0.1036], ["Si", 0.3333, 0.3333, 0.1036], ["Si", 0.5, 0.6667, 0.1036], ["Si", 0.5, 0.1667, 0.1036], ["Si", 0.6667, 0.5, 0.1036], ["Si", 0.8333, 0.8333, 0.1036], ["Si", 0.6667, 1.0, 0.1036], ["Si", 0.8333, 0.3333, 0.1036], ["Si", 0.0, 0.6667, 0.1036], ["Si", 0.0, 0.1667, 0.1036], ["C", 0.1667, 0.6667, 0.1166], ["C", 0.3333, 0.0, 0.1166], ["C", 0.1667, 0.1667, 0.1166], ["C", 0.3333, 0.5, 0.1166], ["C", 0.5, 0.8333, 0.1166], ["C", 0.5, 0.3333, 0.1166], ["C", 0.6667, 0.6667, 0.1166], ["C", 0.8333, 0.0, 0.1166], ["C", 0.6667, 0.1667, 0.1166], ["C", 0.8333, 0.5, 0.1166], ["C", 0.0, 0.8333, 0.1166], ["C", 0.0, 0.3333, 0.1166], ["Si", 0.1667, 0.6667, 0.1554], ["Si", 0.3333, 0.0, 0.1554], ["Si", 0.1667, 0.1667, 0.1554], ["Si", 0.3333, 0.5, 0.1554], ["Si", 0.5, 0.8333, 0.1554], ["Si", 0.5, 0.3333, 0.1554], ["Si", 0.6667, 0.6667, 0.1554], ["Si", 0.8333, 0.0, 0.1554], ["Si", 0.6667, 0.1667, 0.1554], ["Si", 0.8333, 0.5, 0.1554], ["Si", 0.0, 0.8333, 0.1554], ["Si", 0.0, 0.3333, 0.1554], ["C", 1.0, 0.5, 0.1682], ["C", 0.1667, 0.8333, 0.1682], ["C", 0.0, 0.0, 0.1682], ["C", 0.1667, 0.3333, 0.1682], ["C", 0.3333, 0.6667, 0.1682], ["C", 0.3333, 0.1667, 0.1682], ["C", 0.5, 0.5, 0.1682], ["C", 0.6667, 0.8333, 0.1682], ["C", 0.5, 1.0, 0.1682], ["C", 0.6667, 0.3333, 0.1682], ["C", 0.8333, 0.6667, 0.1682], ["C", 0.8333, 0.1667, 0.1682], ["Si", 1.0, 0.5, 0.2072], ["Si", 0.1667, 0.8333, 0.2072], ["Si", 0.0, 0.0, 0.2072], ["Si", 0.1667, 0.3333, 0.2072], ["Si", 0.3333, 0.6667, 0.2072], ["Si", 0.3333, 0.1667, 0.2072], ["Si", 0.5, 0.5, 0.2072], ["Si", 0.6667, 0.8333, 0.2072], ["Si", 0.5, 1.0, 0.2072], ["Si", 0.6667, 0.3333, 0.2072], ["Si", 0.8333, 0.6667, 0.2072], ["Si", 0.8333, 0.1667, 0.2072], ["C", 0.1667, 0.6667, 0.2202], ["C", 0.3333, 0.0, 0.2202], ["C", 0.1667, 0.1667, 0.2202], ["C", 0.3333, 0.5, 0.2202], ["C", 0.5, 0.8333, 0.2202], ["C", 0.5, 0.3333, 0.2202], ["C", 0.6667, 0.6667, 0.2202], ["C", 0.8333, 0.0, 0.2202], ["C", 0.6667, 0.1667, 0.2202], ["C", 0.8333, 0.5, 0.2202], ["C", 0.0, 0.8333, 0.2202], ["C", 0.0, 0.3333, 0.2202], ["H", 0.1667, 0.6667, 0.2422], ["H", 0.3333, 0.0, 0.2422], ["H", 0.1667, 0.1667, 0.2422], ["H", 0.3333, 0.5, 0.2422], ["H", 0.5, 0.8333, 0.2422], ["H", 0.5, 0.3333, 0.2422], ["H", 0.6667, 0.6667, 0.2422], ["H", 0.8333, 0.0, 0.2422], ["H", 0.6667, 0.1667, 0.2422], ["H", 0.8333, 0.5, 0.2422], ["H", 0.0, 0.8333, 0.2422], ["H", 0.0, 0.3333, 0.2422], ["Sr", 0.5524, 0.5973, 0.6173], ["O", 0.4609, 0.2834, 0.9143], ["O", 0.531, 0.047, 0.9072], ["O", 0.7578, 0.8839, 0.7681], ["Tb", 0.7293, 0.1753, 0.8832], ["Sr", 0.6409, 0.4627, 0.6835], ["O", 0.4111, 0.643, 0.7185], ["O", 0.1457, 0.2944, 0.6732], ["Sr", 0.3748, 0.7667, 0.8176], ["Sr", 0.7097, 0.0083, 0.632], ["O", 0.4731, 0.4755, 0.9646], ["Sr", 0.4975, 0.4924, 0.7403], ["Sr", 0.853, 0.4374, 0.6296], ["O", 0.8808, 0.8926, 0.8345], ["O", 0.6711, 0.8327, 0.5978], ["O", 0.4795, 0.9786, 0.9671], ["O", 0.6207, 0.2442, 0.8544], ["O", 0.724, 0.0477, 0.7126], ["Sr", 0.4212, 0.442, 0.8784], ["Tb", 0.2768, 0.5204, 0.681], ["Sr", 0.9711, 0.5045, 0.7869], ["Tb", 0.2538, 0.2358, 0.9363], ["O", 0.8497, 0.6979, 0.9655], ["O", 0.5039, 0.4763, 0.7888], ["Sr", 0.475, 0.8088, 0.9349], ["Sr", 0.5297, 0.075, 0.6939], ["O", 0.0552, 0.2763, 0.834], ["Sr", 0.0876, 0.824, 0.9465], ["O", 0.6481, 0.335, 0.5977], ["O", 0.9304, 0.9839, 0.6513], ["O", 0.81, 0.0278, 0.8908], ["O", 0.8216, 0.6617, 0.5989], ["Sr", 0.8545, 0.9957, 0.9388], ["Tb", 0.4766, 0.1233, 0.8188], ["O", 0.3334, 0.9453, 0.8447], ["Sr", 0.1491, 0.0809, 0.6865], ["O", 0.1076, 0.5368, 0.7107], ["Tb", 0.3049, 0.7891, 0.6293], ["Sr", 0.6782, 0.8058, 0.8655], ["Sr", 0.0878, 0.8579, 0.819], ["O", 0.174, 0.0228, 0.909], ["O", 0.8892, 0.3915, 0.8942], ["Sr", 0.9697, 0.2415, 0.7209], ["O", 0.0548, 0.0626, 0.7313], ["O", 0.498, 0.5663, 0.6632], ["O", 0.0114, 0.0026, 0.5966], ["Sr", 0.4603, 0.1561, 0.6276], ["O", 0.6807, 0.3543, 0.9665], ["O", 0.3102, 0.6605, 0.9655], ["O", 0.8295, 0.1753, 0.9631], ["O", 0.6523, 0.2646, 0.6591], ["Tb", 0.3664, 0.0894, 0.8815], ["Tb", 0.0693, 0.6922, 0.6841], ["O", 0.0401, 0.0082, 0.9657], ["O", 0.188, 0.8984, 0.6554], ["Sr", 0.0247, 0.3916, 0.9365], ["O", 0.7331, 0.6639, 0.7189], ["O", 0.8543, 0.2338, 0.7668], ["O", 0.6564, 0.8268, 0.9642], ["O", 0.86, 0.1854, 0.5986], ["O", 0.9309, 0.7188, 0.7796], ["Sr", 0.2905, 0.0683, 0.7461], ["Sr", 0.6381, 0.801, 0.6927], ["O", 0.3542, 0.6557, 0.5981], ["O", 0.1836, 0.3353, 0.9035], ["Tb", 0.2703, 0.7163, 0.7385], ["Sr", 0.6674, 0.5329, 0.9356], ["Tb", 0.9831, 0.8365, 0.6294], ["O", 0.3445, 0.1483, 0.9676], ["O", 0.01, 0.5988, 0.8347], ["Sr", 0.282, 0.3106, 0.8092], ["Sr", 0.8616, 0.0924, 0.8066], ["O", 0.4898, 0.8879, 0.6579], ["Tb", 0.5324, 0.1702, 0.9438], ["O", 0.5857, 0.0072, 0.8042], ["O", 0.157, 0.3179, 0.9661], ["Tb", 0.6605, 0.017, 0.7561], ["Tb", 0.9167, 0.8288, 0.7423], ["O", 0.406, 0.6336, 0.8543], ["O", 0.321, 0.2179, 0.8529], ["O", 0.4948, 0.991, 0.5992], ["Sr", 0.7173, 0.6978, 0.7994], ["O", 0.6789, 0.6162, 0.8886], ["O", 0.8813, 0.6377, 0.6588], ["Sr", 0.1209, 0.4845, 0.8613], ["O", 0.2225, 0.6397, 0.7796], ["O", 0.3233, 0.2211, 0.5974], ["Sr", 0.057, 0.1162, 0.87], ["O", 0.4398, 0.9512, 0.7412], ["O", 0.4376, 0.2591, 0.7122], ["Sr", 0.8009, 0.5098, 0.8633], ["O", 0.03, 0.4998, 0.5967], ["O", 0.0091, 0.5525, 0.9663], ["O", 0.1729, 0.609, 0.655], ["O", 0.2907, 0.0938, 0.7948], ["Sr", 0.0815, 0.2142, 0.6253], ["O", 0.163, 0.834, 0.5988], ["O", 0.1226, 0.8246, 0.722]]}, "structure_after_r2scan": {"lattice_angstrom": [[9.228, 5.328, 0.0], [-9.228, 5.328, 0.0], [0.0, 0.0, 48.611]], "sites_fractional": [["Si", 0.0071, 0.5056, 0.5652], ["Si", 0.1661, 0.835, 0.5657], ["Si", 0.9962, 0.9945, 0.5644], ["Si", 0.1632, 0.3305, 0.5555], ["Si", 0.3363, 0.6674, 0.5651], ["Si", 0.3289, 0.1771, 0.5655], ["Si", 0.5015, 0.4981, 0.5541], ["Si", 0.666, 0.836, 0.5653], ["Si", 0.4983, 0.998, 0.566], ["Si", 0.666, 0.3325, 0.5652], ["Si", 0.8324, 0.6624, 0.5654], ["Si", 0.8351, 0.1676, 0.5661], ["C", 0.1718, 0.6707, 0.5513], ["C", 0.333, 0.0065, 0.5531], ["C", 0.1619, 0.1637, 0.5499], ["C", 0.3326, 0.4988, 0.55], ["C", 0.4997, 0.8334, 0.5512], ["C", 0.4998, 0.3315, 0.5499], ["C", 0.6668, 0.6678, 0.551], ["C", 0.8328, 0.0005, 0.5516], ["C", 0.6669, 0.1657, 0.5524], ["C", 0.8342, 0.4984, 0.5518], ["C", 0.9977, 0.8297, 0.5513], ["C", 0.999, 0.3345, 0.5507], ["Si", 0.1679, 0.6689, 0.5128], ["Si", 0.3333, 0.0012, 0.5134], ["Si", 0.165, 0.1645, 0.5111], ["Si", 0.3328, 0.5007, 0.5102], ["Si", 0.4998, 0.8346, 0.5127], ["Si", 0.5005, 0.3316, 0.511], ["Si", 0.6681, 0.6679, 0.5114], ["Si", 0.8323, 0.0001, 0.5128], ["Si", 0.6669, 0.1658, 0.5132], ["Si", 0.8344, 0.5001, 0.5129], ["Si", 0.9995, 0.8317, 0.5127], ["Si", 0.9984, 0.3328, 0.5115], ["C", 0.1667, 0.5, 0.4991], ["C", 0.3333, 0.8333, 0.4991], ["C", 0.1667, 1.0, 0.4991], ["C", 0.3333, 0.3333, 0.4991], ["C", 0.5, 0.6667, 0.4991], ["C", 0.5, 0.1667, 0.4991], ["C", 0.6667, 0.5, 0.4991], ["C", 0.8333, 0.8333, 0.4991], ["C", 0.6667, 1.0, 0.4991], ["C", 0.8333, 0.3333, 0.4991], ["C", 0.0, 0.6667, 0.4991], ["C", 0.0, 0.1667, 0.4991], ["Si", 0.1667, 0.5, 0.4602], ["Si", 0.3333, 0.8333, 0.4602], ["Si", 0.1667, 1.0, 0.4602], ["Si", 0.3333, 0.3333, 0.4602], ["Si", 0.5, 0.6667, 0.4602], ["Si", 0.5, 0.1667, 0.4602], ["Si", 0.6667, 0.5, 0.4602], ["Si", 0.8333, 0.8333, 0.4602], ["Si", 0.6667, 1.0, 0.4602], ["Si", 0.8333, 0.3333, 0.4602], ["Si", 0.0, 0.6667, 0.4602], ["Si", 0.0, 0.1667, 0.4602], ["C", 0.1667, 0.6667, 0.4472], ["C", 0.3333, 0.0, 0.4472], ["C", 0.1667, 0.1667, 0.4472], ["C", 0.3333, 0.5, 0.4472], ["C", 0.5, 0.8333, 0.4472], ["C", 0.5, 0.3333, 0.4472], ["C", 0.6667, 0.6667, 0.4472], ["C", 0.8333, 0.0, 0.4472], ["C", 0.6667, 0.1667, 0.4472], ["C", 0.8333, 0.5, 0.4472], ["C", 0.0, 0.8333, 0.4472], ["C", 0.0, 0.3333, 0.4472], ["Si", 0.1667, 0.6667, 0.4083], ["Si", 0.3333, 0.0, 0.4083], ["Si", 0.1667, 0.1667, 0.4083], ["Si", 0.3333, 0.5, 0.4083], ["Si", 0.5, 0.8333, 0.4083], ["Si", 0.5, 0.3333, 0.4083], ["Si", 0.6667, 0.6667, 0.4083], ["Si", 0.8333, 0.0, 0.4083], ["Si", 0.6667, 0.1667, 0.4083], ["Si", 0.8333, 0.5, 0.4083], ["Si", 0.0, 0.8333, 0.4083], ["Si", 0.0, 0.3333, 0.4083], ["C", 1.0, 0.5, 0.3955], ["C", 0.1667, 0.8333, 0.3955], ["C", 0.0, 0.0, 0.3955], ["C", 0.1667, 0.3333, 0.3955], ["C", 0.3333, 0.6667, 0.3955], ["C", 0.3333, 0.1667, 0.3955], ["C", 0.5, 0.5, 0.3955], ["C", 0.6667, 0.8333, 0.3955], ["C", 0.5, 1.0, 0.3955], ["C", 0.6667, 0.3333, 0.3955], ["C", 0.8333, 0.6667, 0.3955], ["C", 0.8333, 0.1667, 0.3955], ["Si", 1.0, 0.5, 0.3566], ["Si", 0.1667, 0.8333, 0.3566], ["Si", 0.0, 0.0, 0.3566], ["Si", 0.1667, 0.3333, 0.3566], ["Si", 0.3333, 0.6667, 0.3566], ["Si", 0.3333, 0.1667, 0.3566], ["Si", 0.5, 0.5, 0.3566], ["Si", 0.6667, 0.8333, 0.3566], ["Si", 0.5, 1.0, 0.3566], ["Si", 0.6667, 0.3333, 0.3566], ["Si", 0.8333, 0.6667, 0.3566], ["Si", 0.8333, 0.1667, 0.3566], ["C", 0.1667, 0.6667, 0.3436], ["C", 0.3333, 0.0, 0.3436], ["C", 0.1667, 0.1667, 0.3436], ["C", 0.3333, 0.5, 0.3436], ["C", 0.5, 0.8333, 0.3436], ["C", 0.5, 0.3333, 0.3436], ["C", 0.6667, 0.6667, 0.3436], ["C", 0.8333, 0.0, 0.3436], ["C", 0.6667, 0.1667, 0.3436], ["C", 0.8333, 0.5, 0.3436], ["C", 0.0, 0.8333, 0.3436], ["C", 0.0, 0.3333, 0.3436], ["H", 0.1667, 0.6667, 0.3216], ["H", 0.3333, 0.0, 0.3216], ["H", 0.1667, 0.1667, 0.3216], ["H", 0.3333, 0.5, 0.3216], ["H", 0.5, 0.8333, 0.3216], ["H", 0.5, 0.3333, 0.3216], ["H", 0.6667, 0.6667, 0.3216], ["H", 0.8333, 0.0, 0.3216], ["H", 0.6667, 0.1667, 0.3216], ["H", 0.8333, 0.5, 0.3216], ["H", 0.0, 0.8333, 0.3216], ["H", 0.0, 0.3333, 0.3216], ["Si", 0.9983, 0.5083, 0.9985], ["Si", 0.1692, 0.8333, 0.0107], ["Si", 0.011, 0.005, 0.9992], ["Si", 0.1661, 0.3327, 0.9988], ["Si", 0.3298, 0.6638, 0.9987], ["Si", 0.3379, 0.1674, 0.0011], ["Si", 0.4944, 0.4972, 0.9981], ["Si", 0.6641, 0.829, 0.9985], ["Si", 0.4975, 0.9919, 0.0004], ["Si", 0.6698, 0.3385, 1.0], ["Si", 0.8315, 0.6682, 0.9989], ["Si", 0.8319, 0.1676, 0.9971], ["C", 0.1668, 0.6657, 0.0141], ["C", 0.3361, 0.0004, 0.0145], ["C", 0.1711, 0.169, 0.0132], ["C", 0.3306, 0.4992, 0.0124], ["C", 0.4991, 0.8291, 0.0129], ["C", 0.5016, 0.3347, 0.013], ["C", 0.6646, 0.6648, 0.0121], ["C", 0.8366, 0.0003, 0.0105], ["C", 0.6649, 0.1653, 0.0117], ["C", 0.8337, 0.504, 0.013], ["C", 0.0008, 0.8341, 0.0131], ["C", 0.9984, 0.3363, 0.0109], ["Si", 0.1666, 0.6649, 0.0529], ["Si", 0.335, 0.0012, 0.0533], ["Si", 0.1674, 0.168, 0.0516], ["Si", 0.3333, 0.5, 0.051], ["Si", 0.5004, 0.8319, 0.0514], ["Si", 0.5003, 0.3344, 0.0515], ["Si", 0.6654, 0.6654, 0.0509], ["Si", 0.8341, 0.0007, 0.0505], ["Si", 0.667, 0.1663, 0.051], ["Si", 0.8326, 0.5001, 0.0515], ["Si", 0.9986, 0.8331, 0.0527], ["Si", 0.999, 0.3337, 0.0505], ["C", 0.1667, 0.5, 0.0646], ["C", 0.3333, 0.8333, 0.0646], ["C", 0.1667, 1.0, 0.0646], ["C", 0.3333, 0.3333, 0.0646], ["C", 0.5, 0.6667, 0.0646], ["C", 0.5, 0.1667, 0.0646], ["C", 0.6667, 0.5, 0.0646], ["C", 0.8333, 0.8333, 0.0646], ["C", 0.6667, 1.0, 0.0646], ["C", 0.8333, 0.3333, 0.0646], ["C", 0.0, 0.6667, 0.0646], ["C", 0.0, 0.1667, 0.0646], ["Si", 0.1667, 0.5, 0.1036], ["Si", 0.3333, 0.8333, 0.1036], ["Si", 0.1667, 1.0, 0.1036], ["Si", 0.3333, 0.3333, 0.1036], ["Si", 0.5, 0.6667, 0.1036], ["Si", 0.5, 0.1667, 0.1036], ["Si", 0.6667, 0.5, 0.1036], ["Si", 0.8333, 0.8333, 0.1036], ["Si", 0.6667, 1.0, 0.1036], ["Si", 0.8333, 0.3333, 0.1036], ["Si", 0.0, 0.6667, 0.1036], ["Si", 0.0, 0.1667, 0.1036], ["C", 0.1667, 0.6667, 0.1166], ["C", 0.3333, 0.0, 0.1166], ["C", 0.1667, 0.1667, 0.1166], ["C", 0.3333, 0.5, 0.1166], ["C", 0.5, 0.8333, 0.1166], ["C", 0.5, 0.3333, 0.1166], ["C", 0.6667, 0.6667, 0.1166], ["C", 0.8333, 0.0, 0.1166], ["C", 0.6667, 0.1667, 0.1166], ["C", 0.8333, 0.5, 0.1166], ["C", 0.0, 0.8333, 0.1166], ["C", 0.0, 0.3333, 0.1166], ["Si", 0.1667, 0.6667, 0.1554], ["Si", 0.3333, 0.0, 0.1554], ["Si", 0.1667, 0.1667, 0.1554], ["Si", 0.3333, 0.5, 0.1554], ["Si", 0.5, 0.8333, 0.1554], ["Si", 0.5, 0.3333, 0.1554], ["Si", 0.6667, 0.6667, 0.1554], ["Si", 0.8333, 0.0, 0.1554], ["Si", 0.6667, 0.1667, 0.1554], ["Si", 0.8333, 0.5, 0.1554], ["Si", 0.0, 0.8333, 0.1554], ["Si", 0.0, 0.3333, 0.1554], ["C", 1.0, 0.5, 0.1682], ["C", 0.1667, 0.8333, 0.1682], ["C", 0.0, 0.0, 0.1682], ["C", 0.1667, 0.3333, 0.1682], ["C", 0.3333, 0.6667, 0.1682], ["C", 0.3333, 0.1667, 0.1682], ["C", 0.5, 0.5, 0.1682], ["C", 0.6667, 0.8333, 0.1682], ["C", 0.5, 1.0, 0.1682], ["C", 0.6667, 0.3333, 0.1682], ["C", 0.8333, 0.6667, 0.1682], ["C", 0.8333, 0.1667, 0.1682], ["Si", 1.0, 0.5, 0.2072], ["Si", 0.1667, 0.8333, 0.2072], ["Si", 0.0, 0.0, 0.2072], ["Si", 0.1667, 0.3333, 0.2072], ["Si", 0.3333, 0.6667, 0.2072], ["Si", 0.3333, 0.1667, 0.2072], ["Si", 0.5, 0.5, 0.2072], ["Si", 0.6667, 0.8333, 0.2072], ["Si", 0.5, 1.0, 0.2072], ["Si", 0.6667, 0.3333, 0.2072], ["Si", 0.8333, 0.6667, 0.2072], ["Si", 0.8333, 0.1667, 0.2072], ["C", 0.1667, 0.6667, 0.2202], ["C", 0.3333, 0.0, 0.2202], ["C", 0.1667, 0.1667, 0.2202], ["C", 0.3333, 0.5, 0.2202], ["C", 0.5, 0.8333, 0.2202], ["C", 0.5, 0.3333, 0.2202], ["C", 0.6667, 0.6667, 0.2202], ["C", 0.8333, 0.0, 0.2202], ["C", 0.6667, 0.1667, 0.2202], ["C", 0.8333, 0.5, 0.2202], ["C", 0.0, 0.8333, 0.2202], ["C", 0.0, 0.3333, 0.2202], ["H", 0.1667, 0.6667, 0.2422], ["H", 0.3333, 0.0, 0.2422], ["H", 0.1667, 0.1667, 0.2422], ["H", 0.3333, 0.5, 0.2422], ["H", 0.5, 0.8333, 0.2422], ["H", 0.5, 0.3333, 0.2422], ["H", 0.6667, 0.6667, 0.2422], ["H", 0.8333, 0.0, 0.2422], ["H", 0.6667, 0.1667, 0.2422], ["H", 0.8333, 0.5, 0.2422], ["H", 0.0, 0.8333, 0.2422], ["H", 0.0, 0.3333, 0.2422], ["Sr", 0.5476, 0.5846, 0.6171], ["O", 0.4386, 0.2548, 0.9141], ["O", 0.5216, 0.0247, 0.9072], ["O", 0.7394, 0.8469, 0.7674], ["Tb", 0.7114, 0.1334, 0.8809], ["Sr", 0.6225, 0.4352, 0.683], ["O", 0.3915, 0.6163, 0.7195], ["O", 0.1252, 0.2689, 0.6754], ["Sr", 0.3514, 0.7238, 0.8182], ["Sr", 0.6933, 0.9968, 0.6324], ["O", 0.4819, 0.4863, 0.9653], ["Sr", 0.4756, 0.4608, 0.7404], ["Sr", 0.8433, 0.4151, 0.6298], ["O", 0.8593, 0.8507, 0.8341], ["O", 0.666, 0.8245, 0.5981], ["O", 0.4738, 0.9727, 0.9672], ["O", 0.5907, 0.2023, 0.8543], ["O", 0.7031, 0.0163, 0.7125], ["Sr", 0.3933, 0.4045, 0.8795], ["Tb", 0.258, 0.4969, 0.6816], ["Sr", 0.9428, 0.465, 0.786], ["Tb", 0.2282, 0.1976, 0.9363], ["O", 0.8481, 0.6945, 0.9658], ["O", 0.4777, 0.4388, 0.7892], ["Sr", 0.474, 0.8, 0.9352], ["Sr", 0.509, 0.0457, 0.694], ["O", 0.0275, 0.2291, 0.8351], ["Sr", 0.0901, 0.808, 0.9489], ["O", 0.6414, 0.3291, 0.5979], ["O", 0.9192, 0.9659, 0.6517], ["O", 0.7831, 0.979, 0.8915], ["O", 0.814, 0.6549, 0.5984], ["Sr", 0.8497, 0.9815, 0.9391], ["Tb", 0.4574, 0.0783, 0.8183], ["O", 0.3135, 0.9055, 0.8451], ["Sr", 0.1373, 0.0585, 0.6874], ["O", 0.0868, 0.5094, 0.7106], ["Tb", 0.2883, 0.7653, 0.6292], ["Sr", 0.6535, 0.7654, 0.8645], ["Sr", 0.0653, 0.8118, 0.8181], ["O", 0.1569, 0.9838, 0.9102], ["O", 0.8613, 0.3475, 0.8941], ["Sr", 0.9492, 0.2105, 0.7203], ["O", 0.0362, 0.0349, 0.732], ["O", 0.4789, 0.5388, 0.6627], ["O", 0.0111, 0.9987, 0.597], ["Sr", 0.4473, 0.1417, 0.6266], ["O", 0.6799, 0.3509, 0.9665], ["O", 0.3054, 0.6621, 0.966], ["O", 0.8258, 0.1658, 0.9633], ["O", 0.6382, 0.2346, 0.6587], ["Tb", 0.3506, 0.0559, 0.8816], ["Tb", 0.0494, 0.6667, 0.6839], ["O", 0.0425, 0.0038, 0.9659], ["O", 0.1719, 0.8726, 0.6564], ["Sr", 0.0123, 0.374, 0.9366], ["O", 0.7114, 0.6303, 0.7185], ["O", 0.8288, 0.1966, 0.767], ["O", 0.6543, 0.8233, 0.9651], ["O", 0.8545, 0.1815, 0.5993], ["O", 0.9056, 0.6788, 0.7789], ["Sr", 0.2712, 0.0383, 0.7464], ["Sr", 0.6166, 0.7706, 0.6925], ["O", 0.3498, 0.6448, 0.5976], ["O", 0.1476, 0.2886, 0.9037], ["Tb", 0.2458, 0.688, 0.739], ["Sr", 0.6643, 0.5262, 0.9359], ["Tb", 0.9731, 0.8211, 0.6292], ["O", 0.3491, 0.1475, 0.9681], ["O", 0.9798, 0.5525, 0.8346], ["Sr", 0.2595, 0.2658, 0.8102], ["Sr", 0.8455, 0.0498, 0.8053], ["O", 0.4734, 0.8585, 0.6581], ["Tb", 0.5343, 0.1643, 0.9431], ["O", 0.5707, 0.9615, 0.8062], ["O", 0.1578, 0.3138, 0.9657], ["Tb", 0.64, 0.9806, 0.756], ["Tb", 0.8963, 0.7955, 0.742], ["O", 0.3756, 0.5937, 0.8559], ["O", 0.2945, 0.1804, 0.8543], ["O", 0.492, 0.9834, 0.5994], ["Sr", 0.6951, 0.6601, 0.7986], ["O", 0.6546, 0.5767, 0.8875], ["O", 0.8623, 0.6148, 0.6581], ["Sr", 0.0927, 0.4396, 0.861], ["O", 0.1949, 0.6112, 0.7803], ["O", 0.3228, 0.2241, 0.5972], ["Sr", 0.0321, 0.0683, 0.8699], ["O", 0.4195, 0.9227, 0.7419], ["O", 0.4152, 0.2288, 0.7117], ["Sr", 0.7696, 0.465, 0.8628], ["O", 0.0263, 0.5055, 0.5973], ["O", 0.0073, 0.5453, 0.9661], ["O", 0.1533, 0.5825, 0.6547], ["O", 0.2665, 0.0504, 0.7955], ["Sr", 0.067, 0.1977, 0.6269], ["O", 0.1634, 0.834, 0.599], ["O", 0.1039, 0.796, 0.7225]]}, "definitions": "The barrier for holes is the channel's valence edge less the insulator's, and that for electrons is the insulator's conduction edge less the channel's. By our own rule, the glass's valence edge passes over one filled level for every 20 anions, which in oxides usually puts it 0.2 to 0.7 eV under the highest, and with nitrogen can put it further. Its conduction edge passes over up to as many empty levels that are spread over fewer than ten atoms.", "run_times": ["r²SCAN and HSE06 on the channel's crystal in our DFT code (8 atoms): 8 s on 16 vCPUs (Intel Xeon).", "melt, quench and vibrations of the glass with PET-MAD, 6 runs (99 atoms): 1,376 to 3,976 s each on 4 vCPUs (AMD EPYC).", "r²SCAN relaxation of the glass in our DFT code, 6 runs (99 atoms): 229 to 599 s each on 16 vCPUs (Intel Xeon).", "levels of the glass in our DFT code, once with HSE06 and twice with dielectric-dependent PBE0, 6 runs (99 atoms): 344 to 666 s each on 16 vCPUs (Intel Xeon).", "melt and quench of the insulator on the channel with PET-MAD, 10 runs (266 atoms): 1,150 to 1,817 s each on 16 vCPUs (AMD EPYC).", "r²SCAN relaxation of the stack in our DFT code, 10 runs (362 atoms): 271 to 878 s each on 16 vCPUs (Intel Xeon)."]}